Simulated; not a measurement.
{"title": "AsH₂C(CH₃)₃(g) + CH₃* → AsHC(CH₃)₃* + CH₄(g), at a surface Ga atom on GaSb(110)", "sort": "exchange with a surface group", "process": "epitaxy on GaSb from the vapour, or its doping, pretreatment or contamination", "equation": "AsH₂C(CH₃)₃(g) + CH₃* → AsHC(CH₃)₃* + CH₄(g)", "surface": "GaSb(110): unreconstructed, and the face of cleavage rather than the usual one of growth. It is clean but for the reacting site. The site is two bonded surface atoms (Ga and Sb), of which the first bears CH₃ and the second H. The step takes place at the first of those two atoms. In the equation, * marks a group on the surface.", "molecules": ["tert-butylarsine"], "series": [{"series": "exchange with a surface group, as the reaction changes (crystal: GaSb; face: (110); cover of the other sites: none; other atom's group: H; at a surface Ga atom)", "what_changes": "the reaction", "here": "AsH₂C(CH₃)₃(g) + CH₃* → AsHC(CH₃)₃* + CH₄(g)"}, {"series": "exchange with a surface group, as the crystal changes (reaction: AsH₂C(CH₃)₃(g) + CH₃* → AsHC(CH₃)₃* + CH₄(g); face: (110); cover of the other sites: none; other atom's group: H)", "what_changes": "the crystal", "here": "GaSb, at a surface Ga atom"}], "method": {"slab": "The slab has 5 atomic layers, and was built at the bulk's r²SCAN+rVV10 lattice constants. Its lowest layer is held, as is the underside's ending of H. The top's reconstruction and cover were chosen, and weren't tested against others. For this record DFT relaxed all but the 24 held atoms of the slab's 77 (Ga₃₀Sb₃₀CH₁₆), in a periodic cell of 12.95 by 12.21 Å at 90° (1.58 nm²) that is 30 Å high.", "dft": "Plane-wave PAW DFT in our DFT code, with a cutoff of 510 eV (around which the plane waves fade out), a 2×2 mesh of k-points shifted from Γ by 0.5 and 0.5 of a step, Gaussian smearing of 0.02 eV and a dipole correction. Each gas is one molecule in a box, at the same cutoff. Structures were converged on r²SCAN+rVV10's own forces, to 0.03 eV/Å unless a doubt says otherwise, by our optimiser, in which a learned potential only chooses the next point. Each energy is then a single point with a search for lower electronic states, magnetic ones included. The values in HSE06-D3(BJ), rev-vdW-DF2, RPBE and ωB97M-V are such single points on r²SCAN+rVV10's structures, and not those methods' own minima or saddles. RPBE has no dispersion term, so can put a state that dispersion binds, as it does a large adsorbed molecule, far too high.", "search": "Paths were searched with the potential PET-MAD (PET-MAD-S 1.6, learned from r²SCAN without spin), with D3(BJ) added. From 1 choice of reacting atoms it relaxed 134 poses with the bonds half made, tried to climb from 17 of them to saddles, and drove the bonds from 10 other starts, and found 10 paths, repeats included. 3 of the lowest paths were then tried in DFT. The record gives one that runs downhill from the gas if there is one, and otherwise the lowest, preferring those without side reactions. Each saddle has a negative curvature in DFT, and was followed down on both sides. A lower path, or another reaction altogether, may exist. Any barrier between the gas and the path's start wasn't searched for in DFT.", "zero_point_terms": "They are harmonic, from the vibrations of 13 atoms at and around the reacting bonds, with all the others held. Each is for r²SCAN+rVV10's own states, and needn't suit a method whose value is between others. None is given for a value whose free molecule isn't wholly among those atoms.", "warnings": "The optimiser's points go through the program's interface for dynamics, which can warn of a trajectory's energy whenever the search jumps to an unrelated structure. A real change of electronic state at a given structure shows against its single point, and is then listed as a doubt."}, "known_errors": ["This sort of step hasn't been checked against measurements. Where 17 of our saddles' energies from the gas were set against experiments, mostly for small molecules on silicon and metals, r²SCAN+rVV10 was off by 0.38 eV on average (70% of their mean size), and too low in 16. On the same structures the error was 0.30 eV (55%) in rev-vdW-DF2, 0.28 eV (51%) in RPBE.", "In 94 random steps of this kind, a second search with two to four times the tries found a path more than 0.1 eV lower, or one with no barrier, in 6, where barriers averaged 1.0 eV. Six slower ones hadn't ended, and neither search can find a mechanism that wasn't among its routes.", "On our structures, mostly of non-metals, VASP's single points repeated 133 of r²SCAN+rVV10's barriers to 0.008 eV on average (1% of their mean size), and 159 reaction energies to 0.012 eV (1%). A finer k-mesh moved such values by under 0.01 eV on average (under 1%), and by 0.17 eV at most.", "Energies are electronic ones, extrapolated to no smearing, with no zero-point, thermal or entropy terms and no spin–orbit coupling. They hold for this slab and coverage, and the slab's size wasn't varied for this case."], "reacting_bonds": {"site_and_mechanism": "the molecule's H atom bonds to the surface group's C atom, and the rest of the molecule stays on the surface", "bonds_to_form": ["H92–C74"], "bonds_to_break": ["As78–H92", "Ga8–C74"], "pairs_that_the_search_drew_together": ["As78–Ga8"]}, "outcome": "One saddle was found on the path.", "values": [{"quantity": "barrier", "definition": "The energy of the saddle less that of the adsorbed complex. The path itself starts 0.09 eV above the latter, and no barrier between those two was calculated.", "eV": {"r²SCAN+rVV10": 1.25, "HSE06-D3(BJ)": 1.32, "rev-vdW-DF2": 1.19, "RPBE": 1.3, "ωB97M-V": 1.52}, "agreement": "The slab's 4 methods with dispersion span 0.33 eV, or 26% of r²SCAN+rVV10's value.", "zero_point_term_to_add_eV": {"r²SCAN+rVV10": -0.08}}, {"quantity": "saddle's energy from the gas", "definition": "The energy of the saddle less that of the reactants apart. It's negative where the saddle lies below the gas's level.", "eV": {"r²SCAN+rVV10": 0.21, "HSE06-D3(BJ)": -0.01, "rev-vdW-DF2": 0.37, "RPBE": 1.24, "ωB97M-V": 0.42}, "agreement": "The slab's 4 methods with dispersion lie on both sides of zero, and span 0.43 eV, or 205% of r²SCAN+rVV10's value. RPBE, without dispersion, has the same sign as r²SCAN+rVV10."}, {"quantity": "reverse barrier", "definition": "The energy of the saddle less that of the path's end.", "eV": {"r²SCAN+rVV10": 1.34, "HSE06-D3(BJ)": 1.35, "rev-vdW-DF2": 1.43, "RPBE": 1.6, "ωB97M-V": 1.58}, "agreement": "The slab's 4 methods with dispersion span 0.24 eV, or 18% of r²SCAN+rVV10's value.", "zero_point_term_to_add_eV": {"r²SCAN+rVV10": -0.13}}, {"quantity": "adsorption energy", "definition": "The energy of the adsorbed complex less that of the reactants apart. It's negative where the gas binds, before it reacts. Only places near the reacting sites were searched.", "eV": {"r²SCAN+rVV10": -1.04, "HSE06-D3(BJ)": -1.33, "rev-vdW-DF2": -0.82, "RPBE": -0.06, "ωB97M-V": -1.1}, "agreement": "The slab's 4 methods with dispersion agree on the sign, and span 0.51 eV, or 49% of r²SCAN+rVV10's value. RPBE, without dispersion, has the same sign as r²SCAN+rVV10."}, {"quantity": "reaction energy", "definition": "The energy of the products apart less that of the reactants apart. It's negative where the step releases energy. The surface after was relaxed from this path's end, and may not be in its lowest form.", "eV": {"r²SCAN+rVV10": -0.92, "HSE06-D3(BJ)": -1.1, "rev-vdW-DF2": -0.9, "RPBE": -0.54, "ωB97M-V": -0.9}, "agreement": "The slab's 4 methods with dispersion agree on the sign, and span 0.20 eV, or 22% of r²SCAN+rVV10's value. RPBE, without dispersion, has the same sign as r²SCAN+rVV10."}, {"quantity": "reaction energy to the lowest product found", "definition": "The same equation's energy, to the lowest product of a separate search over sites and conformers, which a learned potential proposed and DFT relaxed. No path to that product was calculated. This case's series take this value. In it Ga7 is bonded to As78, Sb6, Sb19 and Sb4; Ga8 is bonded to Sb5, Sb20 and Sb4; As78 is bonded to H93, C79 and Ga7.", "eV": {"r²SCAN+rVV10": -1.03, "HSE06-D3(BJ)": -1.23, "rev-vdW-DF2": -1.03, "RPBE": -0.66, "ωB97M-V": -1.01}, "agreement": "The slab's 4 methods with dispersion agree on the sign, and span 0.22 eV, or 21% of r²SCAN+rVV10's value. RPBE, without dispersion, has the same sign as r²SCAN+rVV10."}, {"quantity": "reaction energy before anything leaves", "definition": "The energy of the path's end less that of the reactants apart.", "eV": {"r²SCAN+rVV10": -1.12, "HSE06-D3(BJ)": -1.36, "rev-vdW-DF2": -1.06, "RPBE": -0.37, "ωB97M-V": -1.16}, "agreement": "The slab's 4 methods with dispersion agree on the sign, and span 0.30 eV, or 27% of r²SCAN+rVV10's value. RPBE, without dispersion, has the same sign as r²SCAN+rVV10."}, {"quantity": "desorption energy of what leaves", "definition": "The energy of the products apart less that of the path's end. It includes the surface's relaxation afterwards, and no barrier to it was searched for.", "eV": {"r²SCAN+rVV10": 0.2, "HSE06-D3(BJ)": 0.25, "rev-vdW-DF2": 0.15, "RPBE": -0.17, "ωB97M-V": 0.26}, "agreement": "The slab's 4 methods with dispersion agree on the sign, and span 0.11 eV, or 55% of r²SCAN+rVV10's value. RPBE, without dispersion, has the opposite sign to r²SCAN+rVV10.", "zero_point_term_to_add_eV": {"r²SCAN+rVV10": -0.03}}], "rate_constants": {"about": "log₁₀ of rates in s⁻¹ over one saddle at one site, by harmonic transition-state theory. Each takes its method's energies, and r²SCAN+rVV10's quantum vibrations of the atoms that the zero-point terms cover, with those under 50 cm⁻¹ raised to that. The spread is that of the methods with dispersion. It isn't the whole error, since tunnelling, other paths, anharmonic motion and the other atoms' entropy are left out. None is given where a barrier is too low for the theory, or from a molecule that the method binds by under 3kT. They haven't been checked against measurements, and aren't rates of growth or etching.", "tables": [{"of": "From the adsorbed complex over the saddle. The molecule can desorb instead, so this doesn't rank gases by how readily they react.", "rates": [{"celsius": 400, "log10_per_second": {"r²SCAN+rVV10": 3.5, "HSE06-D3(BJ)": 3.0, "rev-vdW-DF2": 3.9, "RPBE": null, "ωB97M-V": 1.5}, "spread_in_decades": 2.4}, {"celsius": 550, "log10_per_second": {"r²SCAN+rVV10": 5.1, "HSE06-D3(BJ)": 4.7, "rev-vdW-DF2": 5.5, "RPBE": null, "ωB97M-V": 3.5}, "spread_in_decades": 2.0}, {"celsius": 700, "log10_per_second": {"r²SCAN+rVV10": 6.2, "HSE06-D3(BJ)": 5.9, "rev-vdW-DF2": 6.6, "RPBE": null, "ωB97M-V": 4.9}, "spread_in_decades": 1.7}]}, {"of": "Backwards from the path's end over the saddle. The molecule can desorb instead, so this doesn't rank gases by how readily they react.", "rates": [{"celsius": 400, "log10_per_second": {"r²SCAN+rVV10": null, "HSE06-D3(BJ)": 1.4, "rev-vdW-DF2": null, "RPBE": null, "ωB97M-V": -0.4}}, {"celsius": 550, "log10_per_second": {"r²SCAN+rVV10": null, "HSE06-D3(BJ)": 3.0, "rev-vdW-DF2": null, "RPBE": null, "ωB97M-V": 1.6}}]}]}, "states": {"about": "All of these are r²SCAN+rVV10's, unless a key names another method. An atom's number is its place in the cell, and a bonded neighbour is any atom within about 1.3 times the sum of the covalent radii, which at a saddle can be a mere contact. Energies count from the surface before the step, with any arriving gas far away. An imaginary wavenumber is from DFT's curvature along a direction that the optimiser's model gave, so its size is a lower limit. Stiff vibrations are the harmonic ones above 1300 cm⁻¹, of the atoms around the reacting bonds alone. A slab's gap and edges are those of the whole thin slab at its k-points, surface states and underside included, so they aren't the material's own. Those points omit Γ, so they can overstate even the slab's gap, and serve only to compare states. Where a molecule has no bound empty level, its LUMO is a state of its box. The dipole is the whole cell's, and is positive where its positive end is on top.", "in_order": [{"state": "the surface before the step", "is": "a minimum", "lengths_Å": {"Ga8–C74": 1.97}, "stiff_vibrations_per_cm": [1442, 1445, 1923, 3021, 3111, 3116], "bonded_neighbours_Å": {"Ga8": "C74 1.97, Sb5 2.65, Sb20 2.67, Sb4 2.75", "C74": "H75 1.09, H77 1.09, H76 1.09, Ga8 1.97"}, "bader_charges_e": {"Ga8": 0.69, "C74": -0.39}, "gap_eV": {"r²SCAN+rVV10": 1.37, "HSE06-D3(BJ)": 1.73}, "band_edges_from_the_vacuum_eV": {"r²SCAN+rVV10": {"highest_filled": -4.99, "lowest_empty": -3.62}, "HSE06-D3(BJ)": {"highest_filled": -5.14, "lowest_empty": -3.41}}, "dipole_e_Å": 0.08}, {"state": "the arriving gas", "is": "a molecule of AsC₄H₁₁", "lengths_Å": {"As78–H92": 1.52}, "stiff_vibrations_per_cm": [2159, 2173], "bonded_neighbours_Å": {"As78": "H93 1.52, H92 1.52, C79 2.01", "H92": "As78 1.52"}, "bader_charges_e": {"As78": 0.73, "H92": -0.27}, "homo_lumo_gap_eV": {"r²SCAN+rVV10": 5.76, "HSE06-D3(BJ)": 5.99}}, {"state": "the adsorbed complex", "is": "a minimum off the path, the lowest that was found with the gas whole, which may lie at another site", "energy_eV": -1.04, "lengths_Å": {"As78–H92": 1.51, "As78–Ga7": 2.54, "H93–Sb10": 2.99}, "stiff_vibrations_per_cm": [1439, 1446, 1912, 2175, 2197, 3017, 3102, 3105], "bonded_neighbours_Å": {"Ga7": "As78 2.54, Sb6 2.62, Sb19 2.64, Sb4 2.67", "Sb10": "Ga1 2.62, Ga2 2.62, Ga22 2.69", "As78": "H92 1.51, H93 1.51, C79 1.99, Ga7 2.54", "H92": "As78 1.51", "H93": "As78 1.51"}, "bader_charges_e": {"Ga7": 0.4, "Sb10": -0.34, "As78": 0.67, "H92": -0.21, "H93": -0.2, "sum over the atoms from the gas": 0.17}, "gap_eV": {"r²SCAN+rVV10": 1.4, "HSE06-D3(BJ)": 1.76}, "dipole_e_Å": 0.73, "other_bonds_since_the_reactants": "Ga7–As78 formed"}, {"state": "the path's start", "is": "a minimum", "energy_eV": -0.95, "lengths_Å": {"H92–C74": 2.88, "As78–H92": 1.51, "Ga8–C74": 1.98, "As78–Ga8": 4.76}, "other_bonds_since_the_reactants": "Ga7–As78 formed"}, {"state": "the saddle", "is": "a saddle", "energy_eV": 0.21, "lengths_Å": {"H92–C74": 1.44, "As78–H92": 1.84, "Ga8–C74": 2.18, "As78–Ga8": 3.87}, "angles_deg": {"As78–H92–C74": 160, "Ga8–C74–H92": 78}, "imaginary_wavenumber_per_cm": 1180, "stiff_vibrations_per_cm": [1322, 1428, 1473, 1915, 2176, 2902, 3020, 3110], "bonded_neighbours_Å": {"Ga8": "C74 2.18, Sb20 2.65, Sb5 2.66, Sb4 2.68", "C74": "H76 1.09, H75 1.09, H77 1.11, Ga8 2.18", "As78": "H93 1.52, H92 1.84, C79 2.03, Ga7 2.49", "H92": "As78 1.84"}, "bader_charges_e": {"Ga8": 0.59, "C74": -0.45, "As78": 0.29, "H92": 0.17}, "gap_eV": {"r²SCAN+rVV10": 1.42, "HSE06-D3(BJ)": 1.78}, "dipole_e_Å": 0.53, "other_bonds_since_the_reactants": "Ga7–As78 formed"}, {"state": "the path's end", "is": "a minimum", "energy_eV": -1.12, "lengths_Å": {"H92–C74": 1.09, "As78–H92": 3.59, "Ga8–C74": 3.22, "As78–Ga8": 4.86}, "bonded_neighbours_Å": {"Ga8": "Sb5 2.59, Sb20 2.60, Sb4 2.63", "C74": "H77 1.09, H76 1.09, H75 1.09, H92 1.09", "As78": "H93 1.53, C79 2.03, Ga7 2.46", "H92": "C74 1.09"}, "bader_charges_e": {"Ga8": 0.38, "C74": -0.01, "As78": 0.27, "H92": -0.03}, "gap_eV": {"r²SCAN+rVV10": 1.39, "HSE06-D3(BJ)": 1.75}, "dipole_e_Å": 0.21, "other_bonds_since_the_reactants": "Ga7–As78 formed"}, {"state": "the surface after the step", "is": "a minimum", "lengths_Å": {"As78–Ga8": 4.77}, "stiff_vibrations_per_cm": [1928, 2122], "bonded_neighbours_Å": {"Ga8": "Sb5 2.59, Sb20 2.60, Sb4 2.63", "As78": "H93 1.53, C79 2.03, Ga7 2.46"}, "bader_charges_e": {"Ga8": 0.35, "As78": 0.27}, "gap_eV": {"r²SCAN+rVV10": 1.38, "HSE06-D3(BJ)": 1.73}, "band_edges_from_the_vacuum_eV": {"r²SCAN+rVV10": {"highest_filled": -4.91, "lowest_empty": -3.53}, "HSE06-D3(BJ)": {"highest_filled": -5.08, "lowest_empty": -3.34}}, "dipole_e_Å": 0.15, "other_bonds_since_the_reactants": "Ga7–As78 formed"}, {"state": "the leaving gas", "is": "a molecule of CH₄", "lengths_Å": {"H92–C74": 1.09}, "bonded_neighbours_Å": {"C74": "H77 1.09, H75 1.09, H76 1.09, H92 1.09", "H92": "C74 1.09"}, "bader_charges_e": {"C74": 0.02, "H92": -0.01}, "homo_lumo_gap_eV": {"r²SCAN+rVV10": 9.74, "HSE06-D3(BJ)": 10.18}}]}, "structures": {"about": "Positions in Å of the reacting groups and the atoms that hold them, with the vacuum along +z. The slab is periodic in its plane, so two bonded atoms may be printed a cell apart. The minima and saddles are r²SCAN+rVV10's.", "the path's start": "Sb4 2.24 4.60 15.84; Sb5 6.47 4.22 16.29; Ga7 -0.14 5.81 15.78; Ga8 4.54 6.03 16.14; Sb20 4.34 7.50 13.92; C74 4.43 7.12 17.79; H75 3.73 7.95 17.68; H76 4.12 6.49 18.63; H77 5.42 7.53 18.01; As78 0.30 6.74 18.17; C79 -0.83 7.59 19.59; C80 -2.29 7.37 19.21; H81 -2.93 7.81 19.98; H82 -2.54 7.84 18.26; H83 -2.53 6.30 19.15; C84 -0.50 6.92 20.92; H85 -1.08 7.40 21.71; H86 -0.76 5.86 20.91; H87 0.56 7.02 21.17; C88 -0.48 9.07 19.64; H89 -1.13 9.57 20.37; H90 0.56 9.23 19.94; H91 -0.64 9.56 18.67; H92 1.63 7.39 18.41; H93 0.61 5.43 18.85", "the saddle": "Sb4 2.14 4.48 15.72; Sb5 6.43 4.28 16.33; Ga7 -0.13 5.93 15.96; Ga8 4.37 5.93 15.99; Sb20 4.31 7.54 13.89; C74 4.34 7.20 17.76; H75 4.00 8.23 17.88; H76 4.42 6.69 18.72; H77 5.38 7.34 17.41; As78 1.14 6.77 17.94; C79 0.31 7.69 19.54; C80 -1.15 7.25 19.61; H81 -1.62 7.67 20.51; H82 -1.71 7.60 18.74; H83 -1.25 6.16 19.67; C84 1.08 7.21 20.76; H85 0.68 7.70 21.66; H86 0.99 6.13 20.90; H87 2.14 7.46 20.69; C88 0.41 9.20 19.41; H89 -0.05 9.67 20.29; H90 1.44 9.53 19.35; H91 -0.12 9.56 18.53; H92 2.94 6.92 17.58; H93 1.18 5.41 18.59", "the path's end": "Sb4 2.10 4.58 15.83; Sb5 6.51 4.23 16.31; Ga7 -0.20 6.04 16.20; Ga8 4.49 5.65 15.54; Sb20 4.32 7.60 13.83; C74 4.62 7.30 18.30; H75 4.32 8.03 19.06; H76 4.31 6.31 18.62; H77 5.69 7.34 18.15; As78 0.70 6.90 18.32; C79 -0.82 7.52 19.52; C80 -2.20 7.20 18.97; H81 -2.97 7.58 19.65; H82 -2.36 7.66 17.99; H83 -2.34 6.12 18.87; C84 -0.61 6.84 20.87; H85 -1.33 7.25 21.59; H86 -0.78 5.76 20.80; H87 0.39 7.01 21.26; C88 -0.63 9.03 19.67; H89 -1.42 9.44 20.32; H90 0.34 9.27 20.12; H91 -0.70 9.54 18.71; H92 4.10 7.58 17.38; H93 0.65 5.45 18.80"}, "notes_on_the_results": {"doubts": ["In its lowest product the fragment is on a neighbouring Ga atom, and the group's own site is bare, so the reaction energy includes any difference between those sites."]}, "run_times": ["relaxations with the learned potential PET-MAD and D3(BJ) (77 atoms): 32 s on 8 vCPUs (AMD EPYC).", "search for the step's paths with the learned potential PET-MAD and D3(BJ), 2 runs (93 atoms): 1,247 to 1,963 s each on 16 vCPUs (AMD EPYC, Intel Xeon).", "r²SCAN+rVV10 relaxation in our DFT code, with the learned potential PET-MAD choosing the steps, 11 runs (77 to 93 atoms): 117 to 317 s each on 16 vCPUs (AMD EPYC, Intel Xeon).", "r²SCAN+rVV10 single point in our DFT code, with a search for lower electronic states, 14 runs (77 to 93 atoms): 160 to 530 s each on 16 vCPUs (AMD EPYC, AMD EPYC 9755, Intel Xeon).", "r²SCAN+rVV10 relaxation of a molecule in our DFT code, with the learned potential PET-MAD choosing the steps, 2 runs (5 to 16 atoms): 19 to 36 s each on 8 vCPUs (AMD EPYC).", "r²SCAN+rVV10 single point of a molecule in our DFT code, with a search for lower electronic states, 2 runs (5 to 16 atoms): 24 to 28 s each on 8 vCPUs (AMD EPYC, Intel Xeon).", "r²SCAN+rVV10 search for saddles and their ends in our DFT code, with the learned potential PET-MAD choosing the steps (93 atoms): 4,789 s on 16 vCPUs (Intel Xeon).", "search for the lowest product with the learned potential PET-MAD and D3(BJ), 2 runs (93 atoms): 203 to 224 s each on 16 vCPUs (AMD EPYC).", "rev-vdW-DF2 single point in our DFT code, with a search for lower electronic states, 3 runs (77 to 88 atoms): 95 to 302 s each on 16 vCPUs (AMD EPYC, Intel Xeon).", "RPBE single point in our DFT code, with a search for lower electronic states, 3 runs (77 to 88 atoms): 125 to 186 s each on 16 vCPUs (AMD EPYC, Intel Xeon).", "HSE06-D3(BJ) single point in our DFT code, with a search for lower electronic states, 3 runs (77 to 88 atoms): 29 to 36 s each on one H100.", "ωB97M-V single point in our DFT code, with a search for lower electronic states, 3 runs (77 to 88 atoms): 100 to 109 s each on one H100.", "rev-vdW-DF2 single point of a molecule in our DFT code, with a search for lower electronic states, 2 runs (5 to 16 atoms): 15 to 18 s each on 8 vCPUs (AMD EPYC, Intel Xeon).", "RPBE single point of a molecule in our DFT code, with a search for lower electronic states, 2 runs (5 to 16 atoms): 12 to 15 s each on 8 vCPUs (AMD EPYC, Intel Xeon).", "HSE06-D3(BJ) single point of a molecule in our DFT code, with a search for lower electronic states, 2 runs (5 to 16 atoms): 20 to 27 s each on 8 vCPUs (AMD EPYC, Intel Xeon).", "ωB97M-V single point of a molecule in our DFT code, with a search for lower electronic states, 2 runs (5 to 16 atoms): 55 to 60 s each on 8 vCPUs (AMD EPYC, Intel Xeon).", "rev-vdW-DF2 single points on 4 structures in our DFT code, with a search for lower electronic states (93 atoms): 754 s on 16 vCPUs (AMD EPYC).", "RPBE single points on 4 structures in our DFT code, with a search for lower electronic states (93 atoms): 557 s on 16 vCPUs (Intel Xeon).", "HSE06-D3(BJ) single points on 4 structures in our DFT code, with a search for lower electronic states (93 atoms): 117 s on one H100.", "ωB97M-V single points on 4 structures in our DFT code, with a search for lower electronic states (93 atoms): 417 s on one H100.", "r²SCAN+rVV10 force constants by finite differences in our DFT code, 5 runs (77 to 93 atoms): 1,086 to 3,476 s each on 16 vCPUs (AMD EPYC, Intel Xeon).", "r²SCAN+rVV10 force constants by finite differences in our DFT code, 2 runs (5 to 16 atoms): 74 to 96 s each on 8 vCPUs (AMD EPYC, Intel Xeon)."]}